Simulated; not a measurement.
{"step": "SiI2* → SiI* + I*", "face": "δ-Ni₂Si(100)", "about": "Part of a network of reactions for the thermal atomic layer deposition of Ni2Si on itself. The slab was cut from the crystal at rev-vdW-DF2's lattice (a = 5.016, b = 3.715, c = 7.040 Å), and is 6.9 Å thick, with its lowest 44% of atoms held and Ni outermost. In rev-vdW-DF2 it had the lowest surface energy, by only 1 to 3%, of 57 endings of 9 low-index faces that aren't polar, each in its smallest cell, at chemical potentials midway between those of the film's equilibria with its two neighbouring solids. In rev-vdW-DF2's tests of this slab with Cl, CO and an adatom, a finer k-mesh than the energies' moved an energy of adsorption by up to 0.007 eV (0.5%), a wider cell (where the site was the same) by 0.009 eV (0.7%), and more held layers by 0.07 eV (5.0%), where the percentages are of those energies' mean size. The film is taken to be this form of the crystal, though it may grow in another, or be amorphous.", "method": "Plane-wave PAW DFT in our DFT code. rev-vdW-DF2 made the structures and vibrations, from starts that learned potentials proposed, and r²SCAN+rVV10, optB88-vdW and RPBE are single points on those structures. optB88-vdW is close kin to rev-vdW-DF2, so their agreement shows little, and RPBE has no dispersion, so it binds large fragments too weakly. A star marks what is adsorbed. Each fragment is alone in its cell on a clean face, where a film that grows is crowded and rough. Energies are electronic, with no zero-point energy unless they say so. The slab is Ni48Si24, with its lowest 32 atoms held, in a cell of 1.05 nm² by 22.5 Å, with a dipole correction. Its k-mesh is 2×2 shifted for structures and 3×3 for energies, which are extrapolated from a Gaussian smearing of 0.2 eV. Each energy had a search for lower electronic states. rev-vdW-DF2's also tested for a magnet, and the other methods have spin only where it found one. Wavenumbers are with the slab held still, so by the reduced mass the stretch of a bond to one of its atoms is too low, by up to about half where that atom is much the lighter. Reactants and products are each at their lowest found, and apart, from runs that aren't among those timed here. Free molecules and solids were relaxed in rev-vdW-DF2 too, in cells and meshes of their own, and each method has one cutoff for them and the slab. Atoms count as bonded within 1.22 times the sum of their covalent radii plus 0.1 Å, and hollows of different stacking aren't told apart.", "search": "The learned potential PET-MAD began 18 scans and 40 guesses with the bonds half made, and refined the lowest, which it also tried at 24 other places. Another learned potential climbed from 32 copies of the lowest tops. DFT tried 4 of the lowest paths, and a lower one may exist. Moves between sites and conformers are taken to be faster than the step. One calculator jumped between all these structures, which is the likely cause of any warning on its trajectory's energy.", "known_errors": ["Against 15 barriers of small molecules on Ru, Rh, Ir and NiAl, derived from measurements (three are those of functionals that match molecular beams, one of them RPBE), the mean absolute error was 0.41 eV (46% of the mean size) in rev-vdW-DF2, 0.50 (55%) in r²SCAN+rVV10, 0.35 (39%) in optB88-vdW and 0.16 (18%) in RPBE. On average rev-vdW-DF2 put the 7 from the gas 0.56 eV (77%) too low, the 5 splittings on the surface 0.29 eV (31%) too low and the 3 recombinations 0.28 eV (22%) too high. In rev-vdW-DF2, 29 differences between them of over 0.2 eV (0.87 on average) were 58% off, and 86% had the right sign. So rev-vdW-DF2 missed our pass mark (0.2 eV and 25%, with differences under 50% off and 85% right in sign). RPBE met it. Trends between faces are barely tested. No measured case had a halogen, a precursor or a large ligand, or was on Mo or a silicide.", "A random 162 steps were searched again on PET-MAD alone, about three times as hard and from another seed. In rev-vdW-DF2 its top was over 0.1 eV lower (about 14% of a typical barrier) in 24, and that much higher in 11. Only 10 of the lower ones were converged saddles that lead to the products, and those were at most 0.5 eV lower.", "As a test of the program alone, VASP made r²SCAN+rVV10 single points on the same structures for 1099 steps of smaller fragments without spin. Its barriers differed from our DFT code's by a mean 0.004 eV (0.6% of their mean size), and by at most 0.03."], "outcome": "The top is a saddle that was converged on DFT's forces, with a negative curvature along its mode. DFT relaxations from its two sides gave the structures before and after it. Those could stop at 0.05 eV/Å, so either may be a shelf and no true minimum. The I–Si distance is already 3.28 Å in the minimum before this saddle, as such a bond is stretched in the reactant too.", "top_above_the_reactants_eV": {"rev-vdW-DF2": 0.01, "r²SCAN+rVV10": -0.01, "optB88-vdW": 0.04, "RPBE": -0.02, "range": "0.06 eV, of values near zero (0.05 eV without RPBE)"}, "top_above_the_free_molecule_eV": {"rev-vdW-DF2": -3.62, "r²SCAN+rVV10": -4.0, "optB88-vdW": -3.45, "RPBE": -2.41, "range": "1.59 eV, 47% of their mean size (0.55 eV without RPBE)", "signs": "agree"}, "reaction_energy_eV": {"rev-vdW-DF2": -0.4, "r²SCAN+rVV10": -0.56, "optB88-vdW": -0.34, "RPBE": -0.43, "range": "0.22 eV, 51% of their mean size (0.22 eV without RPBE)", "signs": "agree"}, "rates": {"about": "By transition-state theory, at kT/h over the highest in free energy of the top and the two sides, with no tunnelling, diffusion or count of equivalent paths. Where two fragments meet, a constant is per site, and is to be multiplied by both coverages. The adsorbate's atoms vibrate harmonically on a rigid slab, with imaginary modes and those under 50 cm⁻¹ raised to that, which understates the entropy of what is loosely bound.", "°C": [200, 300, 400], "forward": {"rev-vdW-DF2_zero_point_change_to_the_top_eV": 0.0, "rev-vdW-DF2_prefactor_over_the_top_at_300_°C_per_s": "1.5e+12", "log10_rate_constant_per_s": {"rev-vdW-DF2": [12.1, 12.1, 12.1], "r²SCAN+rVV10": [12.3, 12.2, 12.2], "optB88-vdW": [11.8, 11.9, 11.9], "RPBE": [12.4, 12.3, 12.3], "range": [0.6, 0.4, 0.4], "range_without_RPBE": [0.5, 0.3, 0.3]}}, "backward": {"rev-vdW-DF2_zero_point_change_to_the_top_eV": -0.01, "rev-vdW-DF2_prefactor_over_the_top_at_300_°C_per_s": "2.4e+12", "log10_rate_constant_per_s": {"rev-vdW-DF2": [8.1, 8.9, 9.4], "r²SCAN+rVV10": [6.6, 7.6, 8.3], "optB88-vdW": [8.5, 9.2, 9.7], "RPBE": [8.0, 8.8, 9.3], "range": [1.9, 1.6, 1.4], "range_without_RPBE": [1.9, 1.6, 1.4]}}, "from_the_gas": {"about": "Of an ideal gas that is trapped at every collision, and then either leaves or takes this step, on 15 sites a nm².", "collisions_per_site_and_s_at_10_Pa": [4800.0, 4400.0, 4000.0], "log10_chance_per_collision": {"rev-vdW-DF2": [0.0, 0.0, 0.0], "r²SCAN+rVV10": [0.0, 0.0, 0.0], "optB88-vdW": [0.0, 0.0, 0.0], "RPBE": [0.0, 0.0, 0.0], "range": [0.0, 0.0, 0.0], "range_without_RPBE": [0.0, 0.0, 0.0]}}}, "in_rev-vdW-DF2": {"apart": {"SiI2*": "I to 2 Ni (×2); Si to 2 Ni and 1 Si", "I*": "I to 2 Ni", "SiI*": "Si to 3 Ni and 1 Si; I to 2 Ni"}, "along_the_path": {"before": {"eV_against_the_top_on_the_structures_mesh": -0.03, "parting_I1–Si2_Å": 3.28, "bonded": "I to 2 Ni (×2); Si to 2 Ni and 1 Si"}, "top": {"eV_against_the_top_on_the_structures_mesh": 0.0, "parting_I1–Si2_Å": 3.65, "bonded": "I to 2 Ni (×2); Si to 2 Ni and 1 Si"}, "after": {"eV_against_the_top_on_the_structures_mesh": -0.23, "parting_I1–Si2_Å": 4.08, "bonded": "I to 2 Ni (×2); Si to 4 Ni and 1 Si"}}, "at_the_top": {"bonds_to_the_slab_Å": {"I1–Ni(s)": [2.54, 2.66], "Si2–Ni(s)": [2.26, 2.28], "Si2–Si(s)": [2.54], "I3–Ni(s)": [2.6, 2.61]}, "own_bonds_Å": {"Si2–I3": 2.91}, "bader_charge_e": -0.04, "bader_charges_e": {"I1": -0.22, "Si2": 0.41, "I3": -0.23}, "work_function_eV": {"clean": 4.95, "with_it": 4.86}, "d_band_centre_of_the_bonded_atoms_when_clean_eV": -1.45, "largest_move_of_a_slab_atom_Å": 0.49, "wavenumbers_cm-1": "29 39 54 79 92 108 128 180 296", "structure_Å": "I1 0.00 0.00 1.93; Si2 3.54 -0.59 1.28; I3 5.66 -2.41 2.11; Ni(s) 1.65 -0.98 0.08; Ni(s) -0.91 1.46 0.05; Si(s) 3.96 -1.36 -1.11; Ni(s) 3.52 0.80 -0.50; Ni(s) 6.12 -1.64 -0.34; Ni(s) 4.35 -3.43 0.09"}}, "notes": ["No barrier was sought between the gas and its adsorbed state."], "doubts": ["Some of these results are doubtful; see the notes after them."], "notes_on_the_results": {"doubts": ["SiI2* is 0.12 eV higher in rev-vdW-DF2 in the lowest pose found with no bond past the usual limit.", "SiI* is 0.16 eV higher in rev-vdW-DF2 in the lowest pose found with no bond past the usual limit.", "On a rigid slab the saddle has no imaginary mode, so its lowest one is left out of the rates."]}, "run_times": ["a search for a fragment's poses with the learned potential PET-MAD (75 atoms): 356 s on 16 vCPUs (AMD EPYC).", "a search for a step's saddles with the learned potential PET-MAD (75 atoms): 1,060 s on 16 vCPUs (AMD EPYC).", "rev-vdW-DF2 search for a saddle and its ends in our DFT code, with the learned potential PET-MAD choosing the steps, 3 runs (75 atoms): 222 to 430 s each on 16 vCPUs (AMD EPYC).", "rev-vdW-DF2 relaxation of a slab in our DFT code (72 atoms): 23 s on 16 vCPUs (AMD EPYC).", "rev-vdW-DF2 single point on a slab in our DFT code, with a search for lower electronic states, 3 runs (72 to 75 atoms): 21 to 364 s each on 16 vCPUs (AMD EPYC, Intel Xeon).", "r²SCAN+rVV10 single point on a slab in our DFT code, with a search for lower electronic states, 2 runs (72 to 75 atoms): 89 to 121 s each on 16 vCPUs (AMD EPYC).", "optB88-vdW single point on a slab in our DFT code, with a search for lower electronic states, 2 runs (72 to 75 atoms): 32 to 44 s each on 16 vCPUs (AMD EPYC).", "RPBE single point on a slab in our DFT code, with a search for lower electronic states, 2 runs (72 to 75 atoms): 26 to 76 s each on 16 vCPUs (AMD EPYC, Intel Xeon).", "searches for saddles and their ends with a learned potential, and not DFT (75 atoms): 30 s on one shared H100.", "rev-vdW-DF2 force constants of an adsorbate by finite differences in our DFT code (75 atoms): 215 s on 16 vCPUs (AMD EPYC)."]}